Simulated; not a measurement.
{"formula": "ZnMn3O7", "space_group": "R-3", "property": "shifts of the vibrations at Γ with pressure", "method": {"name": "harmonic modes at Γ, from force constants by displacements in r²SCAN+U, in cells with 2% less and more volume, with the shape and atoms relaxed, in the same magnetic order", "program": "The DFT code, with our own scripts for the modes and their slopes", "known_error": "We haven't tested a magnet's slopes against measurement, but in 14 insulators without moments, half of 62 measured slopes, all under 10 cm⁻¹ per GPa, were met within 0.4."}, "notes": ["A Grüneisen parameter is −d ln ν/d ln V, and a slope is that times the frequency over the bulk modulus, both at zero pressure and 0 K.", "In our tests, two codes' Grüneisen parameters differed by up to 0.15 for lines above 170 cm⁻¹, and mostly by up to 0.4 for those from 90 to 150, and none under 90 was compared. For a line near 90 cm⁻¹ that pressure softens fast, they were −5.9 and −4.4.", "Polar modes are taken at their transverse frequencies.", "The remaining notes are on the crystal's structure and ground state.", "In our tests on oxides, the gap in r²SCAN with a U missed measured ones by 0.5 eV on average, and was about as often too wide as too narrow.", "r²SCAN+U can choose the wrong magnetic order, or give one to a crystal that really has none."], "values": {"highest_mode_slope_cm-1_per_GPa": 5.6, "highest_mode_gruneisen_parameter": 0.78, "least_gruneisen_parameter_of_modes_from_50_cm-1": 0.0, "modes": [{"frequency_cm-1": 133, "symmetry": "Eg", "allowed_in": "Raman", "gruneisen_parameter": 0.0, "slope_cm-1_per_GPa": 0.0, "kinetic_energy_and_motion": "Zn 73%, Mn 17%"}, {"frequency_cm-1": 155, "symmetry": "Ag", "allowed_in": "Raman", "gruneisen_parameter": 0.3, "slope_cm-1_per_GPa": 0.5, "kinetic_energy_and_motion": "Zn 67%, Mn 21%"}, {"frequency_cm-1": 173, "symmetry": "Eu", "allowed_in": "infrared", "gruneisen_parameter": 0.64, "slope_cm-1_per_GPa": 1.1, "kinetic_energy_and_motion": "Zn 64%, Mn 26%"}, {"frequency_cm-1": 173, "symmetry": "Eg", "allowed_in": "Raman", "gruneisen_parameter": 0.15, "slope_cm-1_per_GPa": 0.3, "kinetic_energy_and_motion": "O 50%, Mn 42%"}, {"frequency_cm-1": 176, "symmetry": "Au", "allowed_in": "infrared", "gruneisen_parameter": 0.44, "slope_cm-1_per_GPa": 0.8, "kinetic_energy_and_motion": "Zn 60%, O 31%"}, {"frequency_cm-1": 199, "symmetry": "Eu", "allowed_in": "infrared", "gruneisen_parameter": 0.05, "slope_cm-1_per_GPa": 0.1, "kinetic_energy_and_motion": "Mn 62%, O 31%"}, {"frequency_cm-1": 239, "symmetry": "Ag", "allowed_in": "Raman", "gruneisen_parameter": 0.97, "slope_cm-1_per_GPa": 2.4, "kinetic_energy_and_motion": "Mn 59%, Zn 24%, O 17%"}, {"frequency_cm-1": 262, "symmetry": "Eg", "allowed_in": "Raman", "gruneisen_parameter": 0.67, "slope_cm-1_per_GPa": 1.8, "kinetic_energy_and_motion": "Mn 76%, O 19%"}, {"frequency_cm-1": 268, "symmetry": "Au", "allowed_in": "infrared", "gruneisen_parameter": 0.34, "slope_cm-1_per_GPa": 0.9, "kinetic_energy_and_motion": "Mn 76%, O 20%"}, {"frequency_cm-1": 274, "symmetry": "Ag", "allowed_in": "Raman", "gruneisen_parameter": 0.4, "slope_cm-1_per_GPa": 1.1, "kinetic_energy_and_motion": "Mn 82%, O 18%"}, {"frequency_cm-1": 311, "symmetry": "Au", "allowed_in": "infrared", "gruneisen_parameter": 0.96, "slope_cm-1_per_GPa": 3.0, "kinetic_energy_and_motion": "O 68%, Mn 21%"}, {"frequency_cm-1": 341, "symmetry": "Eu", "allowed_in": "infrared", "gruneisen_parameter": 0.36, "slope_cm-1_per_GPa": 1.2, "kinetic_energy_and_motion": "Mn 57%, O 40%"}, {"frequency_cm-1": 351, "symmetry": "Eg", "allowed_in": "Raman", "gruneisen_parameter": 0.82, "slope_cm-1_per_GPa": 2.9, "kinetic_energy_and_motion": "O 56%, Mn 34%"}, {"frequency_cm-1": 379, "symmetry": "Eu", "allowed_in": "infrared", "gruneisen_parameter": 0.78, "slope_cm-1_per_GPa": 3.0, "kinetic_energy_and_motion": "O 76%, Mn 18%"}, {"frequency_cm-1": 400, "symmetry": "Ag", "allowed_in": "Raman", "gruneisen_parameter": 0.91, "slope_cm-1_per_GPa": 3.7, "kinetic_energy_and_motion": "Mn 59%, O 34%"}, {"frequency_cm-1": 400, "symmetry": "Eg", "allowed_in": "Raman", "gruneisen_parameter": 0.77, "slope_cm-1_per_GPa": 3.1, "kinetic_energy_and_motion": "Mn 51%, O 47%"}, {"frequency_cm-1": 413, "symmetry": "Ag", "allowed_in": "Raman", "gruneisen_parameter": 0.36, "slope_cm-1_per_GPa": 1.5, "kinetic_energy_and_motion": "O 87%"}, {"frequency_cm-1": 414, "symmetry": "Au", "allowed_in": "infrared", "gruneisen_parameter": 0.74, "slope_cm-1_per_GPa": 3.1, "kinetic_energy_and_motion": "Mn 52%, O 45%"}, {"frequency_cm-1": 454, "symmetry": "Eu", "allowed_in": "infrared", "gruneisen_parameter": 0.98, "slope_cm-1_per_GPa": 4.5, "kinetic_energy_and_motion": "O 78%, Mn 22%; stretches Mn–O"}, {"frequency_cm-1": 457, "symmetry": "Au", "allowed_in": "infrared", "gruneisen_parameter": 0.58, "slope_cm-1_per_GPa": 2.7, "kinetic_energy_and_motion": "O 72%, Mn 28%; stretches Mn–O"}, {"frequency_cm-1": 472, "symmetry": "Eg", "allowed_in": "Raman", "gruneisen_parameter": 0.64, "slope_cm-1_per_GPa": 3.1, "kinetic_energy_and_motion": "O 81%, Mn 18%; stretches Mn–O"}, {"frequency_cm-1": 478, "symmetry": "Ag", "allowed_in": "Raman", "gruneisen_parameter": 0.48, "slope_cm-1_per_GPa": 2.3, "kinetic_energy_and_motion": "O 81%, Mn 19%; stretches Mn–O"}, {"frequency_cm-1": 485, "symmetry": "Eu", "allowed_in": "infrared", "gruneisen_parameter": 0.57, "slope_cm-1_per_GPa": 2.8, "kinetic_energy_and_motion": "O 81%, Mn 19%; stretches Mn–O"}, {"frequency_cm-1": 501, "symmetry": "Eg", "allowed_in": "Raman", "gruneisen_parameter": 0.87, "slope_cm-1_per_GPa": 4.4, "kinetic_energy_and_motion": "O 91%; stretches Mn–O"}, {"frequency_cm-1": 508, "symmetry": "Eu", "allowed_in": "infrared", "gruneisen_parameter": 0.72, "slope_cm-1_per_GPa": 3.7, "kinetic_energy_and_motion": "O 86%; stretches Mn–O"}, {"frequency_cm-1": 511, "symmetry": "Ag", "allowed_in": "Raman", "gruneisen_parameter": 0.28, "slope_cm-1_per_GPa": 1.4, "kinetic_energy_and_motion": "O 93%; stretches Mn–O"}, {"frequency_cm-1": 519, "symmetry": "Au", "allowed_in": "infrared", "gruneisen_parameter": 0.42, "slope_cm-1_per_GPa": 2.2, "kinetic_energy_and_motion": "O 98%; stretches Mn–O"}, {"frequency_cm-1": 527, "symmetry": "Eg", "allowed_in": "Raman", "gruneisen_parameter": 0.56, "slope_cm-1_per_GPa": 3.0, "kinetic_energy_and_motion": "O 92%; stretches Mn–O"}, {"frequency_cm-1": 529, "symmetry": "Ag", "allowed_in": "Raman", "gruneisen_parameter": 0.9, "slope_cm-1_per_GPa": 4.8, "kinetic_energy_and_motion": "O 82%, Mn 18%; stretches Mn–O"}, {"frequency_cm-1": 548, "symmetry": "Eu", "allowed_in": "infrared", "gruneisen_parameter": 0.47, "slope_cm-1_per_GPa": 2.6, "kinetic_energy_and_motion": "O 89%; stretches Mn–O"}, {"frequency_cm-1": 570, "symmetry": "Ag", "allowed_in": "Raman", "gruneisen_parameter": 0.27, "slope_cm-1_per_GPa": 1.6, "kinetic_energy_and_motion": "O 92%"}, {"frequency_cm-1": 576, "symmetry": "Eg", "allowed_in": "Raman", "gruneisen_parameter": 0.38, "slope_cm-1_per_GPa": 2.2, "kinetic_energy_and_motion": "O 89%; stretches Mn–O"}, {"frequency_cm-1": 606, "symmetry": "Au", "allowed_in": "infrared", "gruneisen_parameter": 1.13, "slope_cm-1_per_GPa": 7.0, "kinetic_energy_and_motion": "O 76%, Mn 24%; stretches Mn–O"}, {"frequency_cm-1": 607, "symmetry": "Eu", "allowed_in": "infrared", "gruneisen_parameter": 0.63, "slope_cm-1_per_GPa": 3.9, "kinetic_energy_and_motion": "O 79%, Mn 21%; stretches Mn–O"}, {"frequency_cm-1": 612, "symmetry": "Au", "allowed_in": "infrared", "gruneisen_parameter": 0.66, "slope_cm-1_per_GPa": 4.1, "kinetic_energy_and_motion": "O 87%; stretches Mn–O"}, {"frequency_cm-1": 619, "symmetry": "Ag", "allowed_in": "Raman", "gruneisen_parameter": 1.49, "slope_cm-1_per_GPa": 9.4, "kinetic_energy_and_motion": "O 92%; stretches Mn–O and Zn–O"}, {"frequency_cm-1": 638, "symmetry": "Eg", "allowed_in": "Raman", "gruneisen_parameter": 0.57, "slope_cm-1_per_GPa": 3.7, "kinetic_energy_and_motion": "O 77%, Mn 23%; stretches Mn–O"}, {"frequency_cm-1": 655, "symmetry": "Au", "allowed_in": "infrared", "gruneisen_parameter": 0.49, "slope_cm-1_per_GPa": 3.2, "kinetic_energy_and_motion": "O 77%, Mn 22%; stretches Mn–O"}, {"frequency_cm-1": 662, "symmetry": "Eu", "allowed_in": "infrared", "gruneisen_parameter": 0.8, "slope_cm-1_per_GPa": 5.4, "kinetic_energy_and_motion": "O 97%; stretches Mn–O and Zn–O"}, {"frequency_cm-1": 663, "symmetry": "Eg", "allowed_in": "Raman", "gruneisen_parameter": 0.67, "slope_cm-1_per_GPa": 4.5, "kinetic_energy_and_motion": "O 88%; stretches Mn–O"}, {"frequency_cm-1": 687, "symmetry": "Au", "allowed_in": "infrared", "gruneisen_parameter": 0.78, "slope_cm-1_per_GPa": 5.4, "kinetic_energy_and_motion": "O 92%; stretches Mn–O and Zn–O"}, {"frequency_cm-1": 707, "symmetry": "Ag", "allowed_in": "Raman", "gruneisen_parameter": 0.78, "slope_cm-1_per_GPa": 5.6, "kinetic_energy_and_motion": "O 90%; stretches Mn–O and Zn–O"}], "bulk_modulus_GPa": 99, "percent_change_of_axes_for_1_percent_of_volume": {"a": 0.14, "c": 0.72}}, "structure": {"cell": {"a": 7.561, "c": 14.253}, "sites": [["Zn", "6c", 0, 0, 0.1269], ["Mn", "18f", 0.0496, 0.2445, 0.6654], ["O", "6c", 0, 0, 0.2641], ["O", "18f", 0.0445, 0.2378, 0.4002], ["O", "18f", 0.0532, 0.2585, 0.9276]], "relaxed_in": "r²SCAN+U (U = 1.7 eV on Mn)", "starting_structure": "a calculated one from the Materials Project"}, "ground_state": {"method": "r²SCAN+U", "program": "dft", "energy_above_hull_meV_per_atom": 20, "magnetic_order": "ferromagnetic"}, "notes_on_the_results": {"notes": ["A separate calculation of its harmonic spectrum, by frozen waves, found no imaginary mode at its own wavevectors."]}, "run_times": {"this_property": ["r²SCAN+U relaxation in a fixed cell, 5 runs (22 atoms, 162 k-points, spin-polarised): from 20 s (3 steps) to 32 s (4 steps) on 16 vCPUs (AMD EPYC), summing to 2.1 min.", "r²SCAN+U finite-difference Γ-point phonons with their ground state, 3 runs (22 atoms, 81 k-points, spin-polarised): 5.0 to 6.3 min each on 16 vCPUs (AMD EPYC), summing to 18 min.", "Together these used 5.2 vCPU-hours."]}}